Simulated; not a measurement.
{"material": "Hf0.5Zr0.5O2, as a (101) film at +1% biaxial strain", "series": ["Hf0.5Zr0.5O2, in a cell of 32 formula units, as a film at +1% strain: the film's plane changes", "Hf0.5Zr0.5O2, in a cell of 32 formula units, as a (101) film: the strain changes", "Fluorite oxides, in a cell of 32 formula units, as a (101) film at +1% strain: the host changes"], "method": "Plane-wave PAW DFT in our DFT code, with static nuclei, in a neutral periodic cell of 32 formula units, Hf16Zr16O64. Structures were searched with the learned potential PET-MAD, which also proposed the steps, and relaxed on r²SCAN+rVV10's forces at the k-point (¼, ¼, ¼). Values in r²SCAN, PBEsol and LDA are each relaxed again in that functional, on its own lattice, and HSE06's are single points on the r²SCAN+rVV10 structures. Energies, gaps and charges are taken on four k-points that include Γ, after a search for lower electronic states, which also tries spin in the main method, and in the others if the gap is narrow. A gap is between the last filled and the first empty level there, a defect's included. The smooth cutoff is centred at 570 eV, or 510 eV in HSE06. The film is a bulk cell with no surfaces, whose plane is held at this strain from the same composition's stress-free polar phase (positive is tensile). It can stretch and shear out of that plane. The polar phase's long axis is a, its polar and spacer layers alternate along b, and its polar axis is c. Space groups are those of the pure oxides. The starting state was tested for a plateau by relaxing its atoms further, towards 0.001 eV/Å, and then its cell if they moved, and any fall of over 0.5 meV per formula unit was kept. The reversed states and any minimum on a route weren't tested so. The cations are in one fixed quasi-random arrangement. Coordinations are Hoppe's effective ones, with their weighted bond lengths. Uniform reversal is a climbing elastic band on which the rows of anions along c are held in step, as is the ions' net shift along a and b. The atoms are otherwise free. A barrier is its top over the starting state. That top wasn't tested for a second unstable direction, so a lower way may lie beside it. The polarisation is half the charge that a reversal moves along c, by Berry phases. Those phases, and the images' and the reversed state's energies, are at (¼, ¼, ¼). The steepest slope is the field along c at which the band's own path would run downhill throughout. Nothing is relaxed in a field, so it only estimates the intrinsic coercive field. Real films switch by nuclei and moving walls, at lower fields. The free path holds no atoms, and its barrier depends on the cell's size. It was searched with PET-MAD, on which its way between the saddles rests. The other methods have only the saddle that is highest in the main one.", "known_errors": ["The checks against measurements give mean differences, for r²SCAN+rVV10 unless another method is named. Our marks were set beforehand. A value's is in brackets, and changes between compositions or stresses have to be within 50% of their size, with 80% going the right way.", "The polarisation by the tetragonal route, against spontaneous ones inferred from Y-doped HfO2 films: 12% off on 3 values (mark 20%). This met our marks.", "That polarisation, against √3 times the remanent one of (111) HfO2 films with Ce, Y or Zr: 2.1 times as large on 5 values (mark 20%); the changes are 46% off; 2 of 2 go the right way. This missed our marks. A remanent value counts only the part of a film that is polar and switches.", "The steepest slope of a uniform reversal's energy against its polarisation, on the route where it's least, against the coercive fields along c of (111) HfO2 films with Ce, Y or Zr: 7.7 times as large on 5 values (mark 50%). This missed our marks. Films switch by nuclei and moving walls.", "Barriers have no measured values. Other dopants weren't checked, nor the effects of vacancies or strain.", "VASP's r²SCAN+rVV10 differs by 4% on 22 barriers (of 74 meV per formula unit on average).", "In undoped crystals, on 24 barriers (of 106 meV per formula unit on average), the differences from the RPA are 5% for r²SCAN+rVV10, 7% for r²SCAN, 5% for PBEsol, 9% for LDA and 12% for HSE06.", "The free path is searched twice, the second time harder, and the lower sound one is kept. ", "Our DFT code warns that the Berry phases' mesh is coarse, but 2×2×4 k-points changed 15 polarisations by 0.3% at most.", "Another quasi-random arrangement of the dopants changed 48 uniform barriers by 11% on average, and 37 meV per formula unit at most."], "starting_state": {"r²SCAN+rVV10": {"a_b_c_A": [5.253, 5.09, 5.067], "angles_deg": [90.0, 91.1, 90.0], "volume_per_cation_site_A3": 33.87, "by_element": {"Hf": {"coordination": 6.8, "bond_A": 2.139, "bader_charge_e": 2.73}, "Zr": {"bond_A": 2.151, "bader_charge_e": 2.69}, "O": {"coordination": 3.4, "bond_A": 2.144, "bader_charge_e": -1.36}}, "mean_anion_shifts_from_fluorite_A": {"tetragonal_along_a": 0.355, "polar_along_c": 0.278, "antipolar_along_c": 0.273}, "mean_stress_in_the_plane_GPa": 3.6}, "gap_eV": {"r²SCAN+rVV10": 4.55, "HSE06": 5.69}}, "uniform_reversal": {"by the tetragonal structure": {"motion": "The threefold oxygens go back through their fluorite sites, and the same layers end polar.", "barrier_meV_per_formula_unit": {"r²SCAN+rVV10": 56.0, "r²SCAN": 54.9, "PBEsol": 53.3, "LDA": 51.2, "HSE06": 54.9}, "polarisation_uC_per_cm2": {"r²SCAN+rVV10": 51.3, "r²SCAN": 49.3, "PBEsol": 52.0, "LDA": 54.2}, "steepest_slope_as_a_field_there_and_back_MV_per_cm": {"r²SCAN+rVV10": [13.8, 13.8], "r²SCAN": [13.6, 13.5], "PBEsol": [13.2, 13.2], "LDA": [13.6, 13.7]}, "reversed_state's_energy_meV_per_formula_unit": {"r²SCAN+rVV10": 0.0, "r²SCAN": 0.0, "PBEsol": -0.1, "LDA": -0.1}, "r²SCAN+rVV10": {"tetragonal_minimum": "yes", "polarisation_normal_to_the_film_uC_per_cm2": 36.6, "anions'_mean_travel_against_the_cations_A": 0.556, "effective_charge_of_an_anion_over_that_travel_e": -1.95, "images": {"charge_switched_uC_per_cm2": [0.0, 6.8, 13.5, 21.3, 32.0, 39.6, 51.4, 63.3, 70.7, 81.5, 89.1, 95.8, 102.6], "energy_meV_per_formula_unit": [0.0, 7.9, 26.3, 46.3, 55.9, 53.5, 50.1, 53.6, 55.8, 45.8, 26.1, 7.9, 0.0], "largest_force_left_eV_per_A": 0.04}}, "top": {"r²SCAN+rVV10": {"a_b_c_A": [5.22, 5.09, 5.073], "angles_deg": [89.9, 91.4, 89.9], "volume_per_cation_site_A3": 33.69, "by_element": {"Hf": {"coordination": 6.3, "bond_A": 2.126, "bader_charge_e": 2.74}, "Zr": {"coordination": 6.4, "bond_A": 2.142, "bader_charge_e": 2.7}, "O": {"coordination": 3.2, "bond_A": 2.134, "bader_charge_e": -1.36}}, "mean_anion_shifts_from_fluorite_A": {"tetragonal_along_a": 0.298, "polar_along_c": 0.096, "antipolar_along_c": 0.07}, "mean_stress_in_the_plane_GPa": 1.2}, "gap_eV": {"r²SCAN+rVV10": 4.82, "HSE06": 5.97}}}, "with the layers changing roles": {"motion": "The spacer layers turn polar as the polar ones turn into spacers. Halfway is the Pbcn structure, or the tetragonal one where the antipolar shift vanishes.", "barrier_meV_per_formula_unit": {"r²SCAN+rVV10": 84.3, "r²SCAN": 60.8, "PBEsol": 81.0, "LDA": 114.7, "HSE06": 48.0}, "HSE06_along_the_band": {"about": "The r²SCAN+rVV10 top is image 7, where the start is 0. HSE06 was run on each inner image whose r²SCAN+rVV10 energy over the start is positive and exceeds 80% of HSE06's at that top, and its highest counts as its top. Its own path wasn't relaxed.", "energy_by_image_meV_per_formula_unit": {"2": 30.1, "3": 46.4, "4": 46.7, "5": 40.8, "6": 38.9, "7": 43.1, "8": 48.0, "9": 47.2, "10": 30.6}}, "another_way": "In r²SCAN+rVV10 this band keeps an antipolar shift halfway, as the Pbcn structure does. A second band to the same state, begun by the tetragonal structure, has a barrier of 57.4 meV per formula unit. So this route's other values aren't for the lowest way to that state.", "polarisation_uC_per_cm2": {"r²SCAN+rVV10": 51.3, "r²SCAN": 49.3, "PBEsol": 52.0, "LDA": 54.2}, "steepest_slope_as_a_field_there_and_back_MV_per_cm": {"r²SCAN+rVV10": [16.7, 16.2], "r²SCAN": [13.9, 13.5], "PBEsol": [16.4, 15.9], "LDA": [20.1, 19.7]}, "reversed_state's_energy_meV_per_formula_unit": {"r²SCAN+rVV10": 0.5, "r²SCAN": 0.5, "PBEsol": 0.4, "LDA": 0.5}, "antipolar_shift_near_halfway_A": {"r²SCAN+rVV10": 0.3, "r²SCAN": 0.33, "PBEsol": 0.3, "LDA": 0.26}, "r²SCAN+rVV10": {"polarisation_normal_to_the_film_uC_per_cm2": 36.6, "anions'_mean_travel_against_the_cations_A": 0.556, "effective_charge_of_an_anion_over_that_travel_e": -1.95, "images": {"charge_switched_uC_per_cm2": [0.0, 9.1, 18.5, 27.8, 36.6, 44.1, 50.1, 58.5, 65.3, 73.9, 83.7, 93.5, 102.6], "energy_meV_per_formula_unit": [0.0, 13.7, 45.4, 72.0, 82.5, 83.6, 83.6, 84.5, 83.5, 73.3, 45.9, 13.8, 0.5], "largest_force_left_eV_per_A": 0.03}}, "top": {"r²SCAN+rVV10": {"a_b_c_A": [5.504, 5.09, 5.133], "angles_deg": [89.9, 87.6, 89.9], "volume_per_cation_site_A3": 35.92, "by_element": {"Hf": {"coordination": 5.8, "bond_A": 2.096, "bader_charge_e": 2.74}, "Zr": {"coordination": 5.8, "bond_A": 2.109, "bader_charge_e": 2.7}, "O": {"coordination": 2.9, "bond_A": 2.104, "bader_charge_e": -1.36}}, "mean_anion_shifts_from_fluorite_A": {"tetragonal_along_a": 0.474, "polar_along_c": -0.044, "antipolar_along_c": 0.293}, "mean_stress_in_the_plane_GPa": 4.1}, "gap_eV": {"r²SCAN+rVV10": 5.01, "HSE06": 6.15}}}, "across the cation planes": {"motion": "The threefold oxygens go on through a plane of cations, by the Pbcm structure. That moves charge the opposite way to the other two routes.", "barrier_meV_per_formula_unit": {"r²SCAN+rVV10": 167.5, "r²SCAN": 180.3, "PBEsol": 170.3, "LDA": 168.5, "HSE06": 198.3}, "polarisation_uC_per_cm2": {"r²SCAN+rVV10": 68.6, "r²SCAN": 69.9, "PBEsol": 68.2, "LDA": 67.9}, "steepest_slope_as_a_field_there_and_back_MV_per_cm": {"r²SCAN+rVV10": [16.8, 16.8], "r²SCAN": [17.6, 17.5], "PBEsol": [17.3, 17.2], "LDA": [17.7, 17.7]}, "reversed_state's_energy_meV_per_formula_unit": {"r²SCAN+rVV10": 0.5, "r²SCAN": 0.5, "PBEsol": 0.4, "LDA": 0.5}, "r²SCAN+rVV10": {"polarisation_normal_to_the_film_uC_per_cm2": 48.9, "anions'_mean_travel_against_the_cations_A": 0.71, "effective_charge_of_an_anion_over_that_travel_e": -2.04, "images": {"charge_switched_uC_per_cm2": [0.0, 8.1, 19.2, 33.9, 50.7, 68.7, 85.7, 102.2, 117.2, 128.8, 137.1], "energy_meV_per_formula_unit": [0.0, 10.2, 43.0, 95.0, 145.8, 167.2, 147.8, 99.4, 46.1, 11.2, 0.5], "largest_force_left_eV_per_A": 0.04}}, "top": {"r²SCAN+rVV10": {"a_b_c_A": [5.279, 5.09, 4.973], "angles_deg": [90.0, 91.8, 90.0], "volume_per_cation_site_A3": 33.39, "by_element": {"Hf": {"coordination": 6.1, "bond_A": 2.122, "bader_charge_e": 2.72}, "Zr": {"coordination": 6.1, "bond_A": 2.138, "bader_charge_e": 2.68}, "O": {"coordination": 3.0, "bond_A": 2.116, "bader_charge_e": -1.35}}, "mean_anion_shifts_from_fluorite_A": {"tetragonal_along_a": 0.362, "polar_along_c": 0.622, "antipolar_along_c": 0.622}, "mean_stress_in_the_plane_GPa": 7.0}, "gap_eV": {"r²SCAN+rVV10": 4.64, "HSE06": 5.63}}}}, "easiest_uniform_route": {"r²SCAN+rVV10": "by the tetragonal structure or with the layers changing roles (within 2 meV)", "note": "r²SCAN+rVV10 counts the second band with the layers changing roles. The other methods have only the first bands."}, "lowest_free_path_found": {"search": "PET-MAD relaxed 14 paths, towards 3 reversed states. The one that was kept, by its r²SCAN+rVV10 top, began as the route by the tetragonal structure, taken as a moving front. It has 2 high summits in PET-MAD, of which r²SCAN+rVV10 refined 2. No path began from the second, lower band with the layers changing roles, which might have led to a lower one.", "barrier_meV_per_formula_unit": {"r²SCAN+rVV10": 55.1, "r²SCAN": 54.3, "PBEsol": 52.4, "LDA": 49.6}, "note": "Its rows of oxygen are in step at its top, as at a saddle of uniform reversal, though a single atom can lead the motion there.", "r²SCAN+rVV10": {"barrier_eV_per_cell": 1.76, "rows_of_oxygen_at_the_top": {"under a fifth of the way": 0, "on their way": 8, "over four fifths of the way": 0}}, "top": {"r²SCAN+rVV10": {"a_b_c_A": [5.22, 5.09, 5.073], "angles_deg": [90.3, 91.4, 90.3], "volume_per_cation_site_A3": 33.68, "by_element": {"Hf": {"coordination": 6.3, "bond_A": 2.126, "bader_charge_e": 2.74}, "Zr": {"coordination": 6.4, "bond_A": 2.143, "bader_charge_e": 2.7}, "O": {"coordination": 3.2, "bond_A": 2.135, "bader_charge_e": -1.36}}, "mean_anion_shifts_from_fluorite_A": {"tetragonal_along_a": 0.297, "polar_along_c": -0.094, "antipolar_along_c": -0.067}, "mean_stress_in_the_plane_GPa": 1.3}, "gap_eV": {"r²SCAN+rVV10": 4.81, "HSE06": 5.95}}}, "changes": {"from": "Hf0.5Zr0.5O2, as a (101) film at 0% biaxial strain", "the barrier to uniform reversal by the tetragonal structure, in meV per formula unit": {"r²SCAN+rVV10": -7.6, "r²SCAN": -7.6, "PBEsol": -7.1, "LDA": -7.0, "HSE06": -6.2, "methods_agree_on_the_sign": "yes"}, "the barrier to uniform reversal with the layers changing roles, in meV per formula unit": {"r²SCAN+rVV10": 8.1, "r²SCAN": 5.0, "PBEsol": 9.3, "LDA": 15.9, "HSE06": 4.4, "methods_agree_on_the_sign": "yes"}, "the barrier to uniform reversal across the cation planes, in meV per formula unit": {"r²SCAN+rVV10": 13.6, "r²SCAN": 13.0, "PBEsol": 12.5, "LDA": 13.8, "HSE06": 13.1, "methods_agree_on_the_sign": "yes"}, "the barrier on the lowest free path found, in meV per formula unit": {"methods_agree_on_the_sign": "yes", "note": "The two paths lead to different reversed states, by different routes, which the methods can rank differently. The two paths differ in kind, as only one has its rows in step at its top."}, "the polarisation that reverses by the tetragonal structure, in μC/cm²": {"r²SCAN+rVV10": -2.6, "r²SCAN": -2.7, "PBEsol": -2.5, "LDA": -2.5, "methods_agree_on_the_sign": "yes"}, "the polarisation that reverses across the cation planes, in μC/cm²": {"r²SCAN+rVV10": 1.3, "r²SCAN": 1.4, "PBEsol": 1.3, "LDA": 1.1, "methods_agree_on_the_sign": "yes"}}, "r²SCAN+rVV10_structure_at_the_top_by_the_tetragonal_structure": {"cell_A": [[10.44, 0.01, -0.083], [0.0, 10.181, 0.0], [-0.166, 0.01, 10.144]], "fractional_positions": {"Hf": "0.0052 0.0048 0.0107; 0.0056 0.0062 0.5104; 0.9940 0.2503 0.7608; 0.0065 0.5072 0.5102; 0.9939 0.7514 0.2624; 0.2556 0.2454 0.5108; 0.2560 0.7454 0.5108; 0.4950 0.2521 0.2627; 0.4931 0.2524 0.7634; 0.5056 0.5059 0.0110; 0.5056 0.5061 0.5106; 0.4951 0.7506 0.2619; 0.7440 0.9997 0.7622; 0.7557 0.2443 0.0099; 0.7537 0.2449 0.5110; 0.7559 0.7451 0.0101", "Zr": "0.9937 0.2516 0.2638; 0.0036 0.5032 0.0114; 0.9950 0.7514 0.7626; 0.2458 0.9985 0.2634; 0.2445 0.0004 0.7628; 0.2532 0.2460 0.0124; 0.2463 0.4988 0.2639; 0.2447 0.4993 0.7635; 0.2529 0.7456 0.0127; 0.5054 0.0060 0.0117; 0.5046 0.0055 0.5114; 0.4942 0.7518 0.7639; 0.7459 0.9991 0.2629; 0.7449 0.4997 0.2629; 0.7446 0.4977 0.7627; 0.7548 0.7457 0.5119", "O": "0.1497 0.1273 0.1378; 0.1038 0.1316 0.3895; 0.1492 0.1337 0.6388; 0.1011 0.1299 0.8880; 0.0917 0.3830 0.1526; 0.1561 0.3853 0.4049; 0.0865 0.3883 0.6543; 0.1556 0.3831 0.9022; 0.1496 0.6292 0.1402; 0.1039 0.6329 0.3892; 0.1504 0.6324 0.6382; 0.1025 0.6294 0.8893; 0.0905 0.8831 0.1517; 0.1571 0.8851 0.4043; 0.0888 0.8881 0.6529; 0.1553 0.8841 0.9021; 0.4009 0.1186 0.1414; 0.3532 0.1204 0.3898; 0.3997 0.1202 0.6401; 0.3528 0.1224 0.8892; 0.3407 0.3623 0.1547; 0.4066 0.3666 0.4033; 0.3378 0.3624 0.6540; 0.4065 0.3692 0.9018; 0.4010 0.6173 0.1409; 0.3541 0.6198 0.3905; 0.4002 0.6187 0.6394; 0.3532 0.6209 0.8907; 0.3411 0.8619 0.1552; 0.4073 0.8649 0.4030; 0.3393 0.8644 0.6527; 0.4054 0.8686 0.9025; 0.6508 0.1338 0.1400; 0.6030 0.1326 0.3899; 0.6501 0.1316 0.6398; 0.6033 0.1317 0.8885; 0.5888 0.3880 0.1542; 0.6562 0.3847 0.4037; 0.5873 0.3860 0.6530; 0.6558 0.3836 0.9038; 0.6500 0.6333 0.1392; 0.6029 0.6309 0.3885; 0.6494 0.6298 0.6385; 0.6033 0.6309 0.8901; 0.5899 0.8873 0.1549; 0.6570 0.8851 0.4036; 0.5904 0.8868 0.6545; 0.6573 0.8841 0.9030; 0.9004 0.1184 0.1393; 0.8535 0.1214 0.3904; 0.8997 0.1165 0.6401; 0.8524 0.1169 0.8900; 0.8399 0.3647 0.1513; 0.9056 0.3686 0.4032; 0.8375 0.3595 0.6552; 0.9061 0.3632 0.9023; 0.9002 0.6196 0.1399; 0.8546 0.6216 0.3891; 0.9003 0.6168 0.6397; 0.8523 0.6182 0.8900; 0.8398 0.8629 0.1532; 0.9075 0.8690 0.4009; 0.8392 0.8633 0.6547; 0.9068 0.8644 0.9047"}}, "run_times": ["tighter r²SCAN+rVV10 relaxations of the phases in our DFT code, 6 runs (96 atoms): 54 to 124 s each on 8 vCPUs (AMD EPYC, AMD EPYC 9755, Intel Xeon).", "one route's r²SCAN+rVV10 relaxations and elastic bands in our DFT code, with starts and steps from PET-MAD, 4 runs (96 atoms): 710 to 750 s each on 8 vCPUs (AMD EPYC 9755).", "a search for paths with PET-MAD, and its r²SCAN+rVV10 saddles in our DFT code, 2 runs (96 atoms): 983 to 1,242 s each on 16 vCPUs (AMD EPYC 9755, Intel Xeon 6975P-C).", "r²SCAN+rVV10 single points in our DFT code, with a search for lower electronic states and Bader charges (96 atoms): 1,503 s on 8 vCPUs (AMD EPYC).", "the phases, bands and saddle relaxed again in r²SCAN, in our DFT code, with steps from PET-MAD, 2 runs (96 atoms): 161 to 1,806 s each on 8 vCPUs (AMD EPYC 9755, Intel Xeon).", "tighter r²SCAN relaxations of the phases in our DFT code, 2 runs (96 atoms): 53 to 248 s each on 8 vCPUs (AMD EPYC, AMD EPYC 9755).", "r²SCAN single points in our DFT code, with a search for lower electronic states (96 atoms): 1,442 s on 8 vCPUs (Intel Xeon).", "the phases, bands and saddle relaxed again in PBEsol, in our DFT code, with steps from PET-MAD, 2 runs (96 atoms): 56 to 1,208 s each on 8 vCPUs (AMD EPYC, AMD EPYC 9755).", "tighter PBEsol relaxations of the phases in our DFT code, 2 runs (96 atoms): 34 to 154 s each on 8 vCPUs (AMD EPYC, AMD EPYC 9755).", "PBEsol single points in our DFT code, with a search for lower electronic states (96 atoms): 131 s on 8 vCPUs (AMD EPYC).", "the phases, bands and saddle relaxed again in LDA, in our DFT code, with steps from PET-MAD, 2 runs (96 atoms): 140 to 1,477 s each on 8 vCPUs (AMD EPYC 9755, Intel Xeon).", "tighter LDA relaxations of the phases in our DFT code, 2 runs (96 atoms): 34 to 157 s each on 8 vCPUs (AMD EPYC, AMD EPYC 9755).", "LDA single points in our DFT code, with a search for lower electronic states (96 atoms): 123 s on 8 vCPUs (AMD EPYC).", "HSE06 single points in our DFT code, with a search for lower electronic states, 3 runs (96 atoms): 65 to 84 s each on one H100.", "r²SCAN+rVV10 single points in our DFT code, with a search for lower electronic states and Berry phases (96 atoms): 2,487 s on 8 vCPUs (AMD EPYC 9755).", "r²SCAN single points in our DFT code, with a search for lower electronic states and Berry phases (96 atoms): 2,121 s on 8 vCPUs (AMD EPYC 9755).", "PBEsol single points in our DFT code, with a search for lower electronic states and Berry phases (96 atoms): 548 s on 8 vCPUs (AMD EPYC 9755).", "LDA single points in our DFT code, with a search for lower electronic states and Berry phases (96 atoms): 488 s on 8 vCPUs (AMD EPYC 9755).", "r²SCAN+rVV10 single points in our DFT code, with a search for lower electronic states (96 atoms): 242 s on 8 vCPUs (AMD EPYC 9755)."]}